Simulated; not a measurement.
{"material": "amorphous Mg₂Ta₂O₇ on GaN", "family": "amorphous insulators on GaN and silicon carbide", "design": {"channel": "GaN", "host": "Mg", "guest": "Ta", "share": 0.5, "nitrogen": 0}, "what": "one cell of amorphous Mg₂Ta₂O₇", "formula": "Mg20Ta20O70", "method": "Quenched from the melt with the learned potential PET-MAD, which also gave the vibrations, and relaxed with its cell in r²SCAN (our DFT code). The gap with vibrations is from one snapshot, so its difference from the gap at rest is noisy. A gap is at Γ. It passes over one filled level for every 20 anions, and up to as many empty ones that are spread over fewer than ten atoms. The optical permittivity is from r²SCAN in VASP.", "check_against_measurements": {"summary": "Barriers for holes were compared with 18 photoemission values from three groups, mostly of simple oxides on GaN. A change of insulator within one group's values was 0.63 eV off, against 1.03 eV for predicting no change, but among the metal oxides alone it was hardly better than predicting no change. Barriers for electrons failed the same check (1.6 eV off, no better than no change), and oxynitrides, the interface's own dipole and the other properties are unchecked.", "properties": {"barrier for holes": {"bar": "missed, with an error in a change of 0.63 eV, where 0.5 was allowed and predicting no change gives 1.03", "least_change_taken_as_resolved": "0.65 eV"}}, "failed": {"barrier for electrons": "an error in a change of 1.63 eV, against a bar of 0.50 and 1.60 for predicting no change"}}, "known_limit": "Against 12 measured cases on GaN and SiC, ten of this method's conduction edges were within about 0.8 eV, as often high as low. MgO's was about 3 eV too low, and that of an oxide of Al and Ti 1.5 eV too high. So a change in the barrier for electrons between insulators was no better than predicting none.", "caveats": ["By our own rule, a cell is partly crystallised if its cations' strongest Bragg peak is over half a perfect crystal's. Glassy ones have 0.15 to 0.4 of it, and some lie between.", "The hybrid's gaps of these glasses can miss those of real films by about 2 eV either way. Silica's is 9.9 eV against a measured 8.9 (Afanas'ev and Stesmans, 2000), and MgO's barriers on GaN are 2.3 eV for holes and 0.1 for electrons, against a measured 1.2 and 2.8 (Supardan and colleagues, 2019)."], "quench_ps": 15.3, "partly_crystallised": false, "density_g_cm3": 5.877, "optical_permittivity_zz": 3.471, "gap_ev": {"r2scan": 4.062, "hse06": 5.156, "dielectric_dependent_pbe0": 6.285, "dielectric_dependent_pbe0_with_vibrations": 6.277}, "cations": {"Mg": {"anions_around": 4.85, "median_bond_angstrom": 2.036}, "Ta": {"anions_around": 5.65, "median_bond_angstrom": 1.962}}, "largest_force_left_ev_angstrom": 0.038, "structure_from_learned_potential": {"lattice_angstrom": [[11.409, 0.0, 0.0], [0.0, 11.409, 0.0], [0.0, 0.0, 11.409]], "sites_fractional": [["O", 0.5456, 0.0602, 0.949], ["O", 0.8752, 0.5349, 0.3114], ["O", 0.5673, 0.808, 0.9562], ["O", 0.4508, 0.954, 0.768], ["O", 0.6319, 0.1508, 0.5509], ["Mg", 0.9188, 0.0788, 0.4133], ["O", 0.0933, 0.3374, 0.7216], ["O", 0.0843, 0.2358, 0.0021], ["O", 0.373, 0.754, 0.3343], ["Ta", 0.0911, 0.2129, 0.1837], ["O", 0.2446, 0.5561, 0.3429], ["Mg", 0.5397, 0.0476, 0.1255], ["O", 0.5879, 0.8249, 0.309], ["O", 0.0591, 0.9636, 0.4588], ["Mg", 0.7071, 0.4169, 0.0247], ["O", 0.8292, 0.2424, 0.3906], ["Mg", 0.9791, 0.6883, 0.675], ["Ta", 0.988, 0.5782, 0.955], ["Mg", 0.2034, 0.0842, 0.4207], ["Ta", 0.4658, 0.1592, 0.4608], ["Mg", 0.9176, 0.2848, 0.9947], ["O", 0.7138, 0.4532, 0.4444], ["O", 0.5663, 0.2928, 0.4011], ["Mg", 0.5863, 0.727, 0.6317], ["O", 0.7627, 0.2931, 0.907], ["O", 0.323, 0.74, 0.7389], ["O", 0.27, 0.1995, 0.8201], ["O", 0.9473, 0.2983, 0.1788], ["O", 0.1259, 0.5092, 0.9053], ["O", 0.2317, 0.7989, 0.5277], ["O", 0.2656, 0.9933, 0.9666], ["Mg", 0.0545, 0.8202, 0.1363], ["O", 0.2365, 0.394, 0.5557], ["O", 0.8011, 0.7339, 0.3555], ["O", 0.5443, 0.3139, 0.786], ["O", 0.4575, 0.4261, 0.2049], ["Ta", 0.0437, 0.0241, 0.6604], ["Ta", 0.749, 0.8841, 0.3106], ["Ta", 0.4357, 0.8982, 0.3824], ["O", 0.9879, 0.8654, 0.6822], ["Ta", 0.2581, 0.2634, 0.6669], ["O", 0.4069, 0.2209, 0.609], ["O", 0.8848, 0.8444, 0.1912], ["O", 0.1598, 0.1499, 0.5864], ["O", 0.3846, 0.1198, 0.1349], ["Ta", 0.2679, 0.6717, 0.2366], ["O", 0.6965, 0.6739, 0.1316], ["Mg", 0.8558, 0.6629, 0.2018], ["Ta", 0.292, 0.9732, 0.1297], ["O", 0.696, 0.0796, 0.7695], ["O", 0.0616, 0.161, 0.3381], ["O", 0.2079, 0.9602, 0.6947], ["O", 0.5567, 0.4728, 0.9678], ["Ta", 0.0945, 0.8042, 0.4498], ["Mg", 0.3667, 0.2771, 0.1883], ["O", 0.0532, 0.403, 0.4409], ["Ta", 0.3414, 0.8735, 0.6585], ["Ta", 0.8406, 0.9717, 0.0744], ["Mg", 0.3823, 0.0798, 0.878], ["O", 0.5386, 0.5778, 0.7116], ["O", 0.6772, 0.9303, 0.1378], ["O", 0.2521, 0.562, 0.1102], ["Ta", 0.6095, 0.9346, 0.8522], ["Ta", 0.6887, 0.2423, 0.7762], ["O", 0.1344, 0.0525, 0.1438], ["Ta", 0.4766, 0.4741, 0.8124], ["O", 0.9902, 0.9227, 0.0067], ["O", 0.3401, 0.2251, 0.3767], ["O", 0.5261, 0.0459, 0.3428], ["Ta", 0.829, 0.597, 0.4663], ["Mg", 0.9301, 0.875, 0.8479], ["O", 0.2275, 0.8137, 0.1254], ["O", 0.9418, 0.6917, 0.8447], ["Mg", 0.9337, 0.3806, 0.328], ["O", 0.4459, 0.6614, 0.1437], ["O", 0.4706, 0.8267, 0.5383], ["O", 0.1237, 0.5904, 0.6667], ["Mg", 0.7364, 0.0059, 0.6117], ["Mg", 0.246, 0.591, 0.7897], ["Ta", 0.5676, 0.7714, 0.1204], ["Mg", 0.1993, 0.3391, 0.9104], ["Mg", 0.7996, 0.2069, 0.2082], ["Mg", 0.2216, 0.3917, 0.3827], ["O", 0.4471, 0.9018, 0.1506], ["O", 0.0106, 0.0596, 0.8128], ["O", 0.2886, 0.9676, 0.3136], ["O", 0.336, 0.3549, 0.0188], ["Mg", 0.6057, 0.4146, 0.2849], ["O", 0.8279, 0.0405, 0.2536], ["O", 0.721, 0.6673, 0.5571], ["Ta", 0.0744, 0.4474, 0.6009], ["O", 0.9733, 0.7062, 0.5014], ["O", 0.2026, 0.3214, 0.2208], ["O", 0.325, 0.4193, 0.7606], ["O", 0.7749, 0.9214, 0.9247], ["Mg", 0.1066, 0.0634, 0.9554], ["O", 0.8515, 0.1311, 0.0502], ["O", 0.3761, 0.0164, 0.5079], ["O", 0.6983, 0.335, 0.1709], ["O", 0.9147, 0.5171, 0.5948], ["Ta", 0.712, 0.2918, 0.4922], ["O", 0.1146, 0.7523, 0.2962], ["O", 0.9041, 0.0844, 0.5912], ["Ta", 0.399, 0.4984, 0.0636], ["O", 0.7642, 0.3187, 0.6506], ["O", 0.7697, 0.9529, 0.4529], ["O", 0.878, 0.4635, 0.9881], ["O", 0.9972, 0.6601, 0.0936], ["O", 0.3778, 0.5756, 0.9065], ["O", 0.6621, 0.8675, 0.7082]]}, "structure_after_r2scan": {"lattice_angstrom": [[11.274, -0.142, 0.073], [-0.142, 11.347, 0.229], [0.073, 0.229, 11.548]], "sites_fractional": [["O", 0.5672, 0.0857, 0.924], ["O", 0.8684, 0.5332, 0.3155], ["O", 0.5653, 0.819, 0.9605], ["O", 0.4561, 0.962, 0.7633], ["O", 0.625, 0.1327, 0.5427], ["Mg", 0.9196, 0.0787, 0.4121], ["O", 0.0833, 0.3338, 0.7159], ["O", 0.083, 0.2441, 0.0013], ["O", 0.3741, 0.7529, 0.3304], ["Ta", 0.0913, 0.2189, 0.181], ["O", 0.2424, 0.5541, 0.3405], ["Mg", 0.5511, 0.0583, 0.1016], ["O", 0.5885, 0.8282, 0.3059], ["O", 0.0617, 0.961, 0.4593], ["Mg", 0.7028, 0.4121, 0.0287], ["O", 0.8239, 0.2411, 0.3991], ["Mg", 0.9775, 0.6886, 0.6774], ["Ta", 0.9892, 0.5806, 0.9595], ["Mg", 0.2043, 0.0841, 0.4173], ["Ta", 0.4633, 0.1547, 0.4653], ["Mg", 0.9158, 0.2898, 0.9937], ["O", 0.7136, 0.4494, 0.4564], ["O", 0.561, 0.2977, 0.4153], ["Mg", 0.5758, 0.7135, 0.6308], ["O", 0.7539, 0.2902, 0.9145], ["O", 0.3409, 0.7357, 0.7299], ["O", 0.2516, 0.1953, 0.8217], ["O", 0.9462, 0.3029, 0.1817], ["O", 0.1249, 0.5121, 0.9058], ["O", 0.2353, 0.798, 0.5269], ["O", 0.2814, 0.0048, 0.965], ["Mg", 0.058, 0.8235, 0.1334], ["O", 0.2381, 0.3963, 0.5563], ["O", 0.8064, 0.7349, 0.3564], ["O", 0.5177, 0.2921, 0.8103], ["O", 0.4604, 0.4299, 0.2043], ["Ta", 0.0416, 0.0219, 0.6569], ["Ta", 0.7536, 0.8851, 0.3095], ["Ta", 0.4336, 0.8975, 0.3813], ["O", 0.9775, 0.8646, 0.6834], ["Ta", 0.252, 0.2633, 0.666], ["O", 0.401, 0.2122, 0.6138], ["O", 0.8881, 0.8472, 0.1879], ["O", 0.1593, 0.1491, 0.5836], ["O", 0.3992, 0.1282, 0.1312], ["Ta", 0.2676, 0.6723, 0.2331], ["O", 0.6968, 0.6833, 0.1372], ["Mg", 0.857, 0.6649, 0.2049], ["Ta", 0.2978, 0.9825, 0.1269], ["O", 0.71, 0.0664, 0.758], ["O", 0.0635, 0.1622, 0.3357], ["O", 0.206, 0.951, 0.6947], ["O", 0.5577, 0.4742, 0.969], ["Ta", 0.1003, 0.8033, 0.445], ["Mg", 0.3718, 0.2767, 0.1957], ["O", 0.0511, 0.4038, 0.443], ["Ta", 0.3453, 0.8779, 0.6552], ["Ta", 0.8474, 0.9741, 0.0697], ["Mg", 0.3917, 0.0961, 0.8629], ["O", 0.5399, 0.5564, 0.71], ["O", 0.6817, 0.9386, 0.1347], ["O", 0.2494, 0.565, 0.1089], ["Ta", 0.6158, 0.9307, 0.84], ["Ta", 0.6645, 0.2177, 0.8083], ["O", 0.1439, 0.0632, 0.141], ["Ta", 0.4721, 0.4615, 0.8205], ["O", 0.9988, 0.9297, 0.0038], ["O", 0.3376, 0.2241, 0.378], ["O", 0.5233, 0.0477, 0.349], ["Ta", 0.8259, 0.5945, 0.4692], ["Mg", 0.9356, 0.8773, 0.8509], ["O", 0.2319, 0.8211, 0.1235], ["O", 0.9446, 0.6938, 0.8481], ["Mg", 0.931, 0.3792, 0.3318], ["O", 0.4431, 0.6656, 0.1422], ["O", 0.4753, 0.8297, 0.5357], ["O", 0.1232, 0.591, 0.6665], ["Mg", 0.7403, 0.0006, 0.6046], ["Mg", 0.2492, 0.591, 0.7846], ["Ta", 0.5679, 0.7792, 0.1244], ["Mg", 0.2021, 0.3464, 0.9084], ["Mg", 0.7982, 0.2048, 0.214], ["Mg", 0.221, 0.3872, 0.3839], ["O", 0.4539, 0.9127, 0.1471], ["O", 0.0143, 0.0583, 0.8072], ["O", 0.2885, 0.9677, 0.3113], ["O", 0.3372, 0.3583, 0.0184], ["Mg", 0.6077, 0.4122, 0.2894], ["O", 0.8378, 0.0403, 0.2549], ["O", 0.7148, 0.6637, 0.554], ["Ta", 0.0715, 0.45, 0.5993], ["O", 0.9764, 0.7052, 0.5039], ["O", 0.2057, 0.3259, 0.2188], ["O", 0.3144, 0.415, 0.767], ["O", 0.7792, 0.922, 0.9252], ["Mg", 0.1251, 0.0826, 0.9371], ["O", 0.8505, 0.1358, 0.052], ["O", 0.3643, 0.0106, 0.5079], ["O", 0.6902, 0.3259, 0.1748], ["O", 0.9099, 0.5132, 0.599], ["Ta", 0.7067, 0.2855, 0.5059], ["O", 0.1149, 0.7511, 0.2935], ["O", 0.9054, 0.0839, 0.5855], ["Ta", 0.3979, 0.5025, 0.0641], ["O", 0.7278, 0.2974, 0.6697], ["O", 0.7715, 0.9473, 0.451], ["O", 0.8738, 0.4647, 0.9911], ["O", 0.9991, 0.6621, 0.0944], ["O", 0.378, 0.5736, 0.9038], ["O", 0.6597, 0.85, 0.711]]}, "run_times": ["r²SCAN and HSE06 on the channel's crystal in our DFT code (4 atoms): 11 s on 16 vCPUs (Intel Xeon).", "melt, quench and vibrations of the glass with PET-MAD, 6 runs (110 atoms): 1,496 to 3,610 s each on 4 vCPUs (AMD EPYC).", "r²SCAN relaxation of the glass in our DFT code, 6 runs (110 atoms): 138 to 618 s each on 16 vCPUs (AMD EPYC, Intel Xeon).", "levels of the glass in our DFT code, once with HSE06 and twice with dielectric-dependent PBE0, 6 runs (110 atoms): 251 to 332 s each on 16 vCPUs (AMD EPYC).", "melt and quench of the insulator on the channel with PET-MAD, 10 runs (287 atoms): 865 to 2,261 s each on 16 vCPUs (AMD EPYC, Intel Xeon).", "r²SCAN relaxation of the stack in our DFT code, 10 runs (377 atoms): 308 to 998 s each on 16 vCPUs (AMD EPYC, Intel Xeon)."]}